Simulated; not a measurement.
{"formula": "C6H2O2Cl4·3H2O", "space_group": "P-1", "property": "electric field gradients and quadrupole couplings", "method": {"name": "r²SCAN+rVV10", "program": "dft", "known_error": "In our tests on 74 crystals, 83 quadrupole couplings of various elements lay typically 10% from the measured ones, and within 25% four times in five, though small ones can be far off."}, "notes": ["The gradients are for atoms at rest. Vzz is the tensor's principal value of largest size. A coupling is the size of eQVzz/h, for the isotope's tabulated quadrupole moment Q (Stone, IAEA, INDC(NDS)-0833, 2021). A site's number counts its element's sites in the structure's order.", "Our tests had no ²H. Where water or a CH₃, NH₃ or NH₄ group turns, a measured coupling is an average, and can be far smaller.", "The remaining notes are on the crystal's structure and ground state.", "In a crystal of molecules, the gap in r²SCAN+rVV10 was typically 35 to 45% narrower than by G₀W₀ in our tests."], "caution": "Some of these results are doubtful; see the notes after them.", "structure": {"cell": {"a": 6.543, "b": 9.425, "c": 9.42, "alpha": 108.59, "beta": 110.34, "gamma": 91.13}, "sites": [["C", "2i", 0.1547, 0.3014, 0.3404], ["C", "2i", 0.1671, 0.4507, 0.3414], ["C", "2i", 0.23, 0.276, 0.4867], ["C", "2i", 0.2492, 0.57, 0.4891], ["C", "2i", 0.3108, 0.3953, 0.6345], ["C", "2i", 0.3197, 0.5435, 0.6352], ["H", "2i", -0.02, 0.1047, 0.1906], ["H", "2i", 0.0459, 0.3875, 0.1046], ["H", "2i", 0.0878, 0.6646, 0.1543], ["H", "2i", 0.1408, 0.1383, 0.8939], ["H", "2i", 0.1809, 0.7924, 0.1089], ["H", "2i", 0.3342, 0.0543, 0.854], ["H", "2i", 0.3155, 0.9968, 0.0647], ["H", "2i", 0.391, 0.0227, 0.2466], ["O", "2i", 0.0472, 0.726, 0.0859], ["O", "2i", 0.0779, 0.1901, 0.1956], ["O", "2i", 0.1001, 0.4806, 0.2042], ["O", "2i", 0.2107, 0.0465, 0.8885], ["O", "2i", 0.3841, 0.9493, 0.1457], ["Cl", "2i", 0.2231, 0.0913, 0.4799], ["Cl", "2i", 0.2575, 0.7515, 0.4858], ["Cl", "2i", 0.4005, 0.3602, 0.8121], ["Cl", "2i", 0.4194, 0.6928, 0.8148]], "relaxed_in": "r²SCAN+rVV10", "starting_structure": "a measured one from the Crystallography Open Database"}, "values": {"sites": {"C1": {"Vzz_1e21_V_per_m2": -2.09, "asymmetry": 0.76}, "C2": {"Vzz_1e21_V_per_m2": -2.43, "asymmetry": 0.43}, "C3": {"Vzz_1e21_V_per_m2": 3.26, "asymmetry": 0.45}, "C4": {"Vzz_1e21_V_per_m2": 3.34, "asymmetry": 0.3}, "C5": {"Vzz_1e21_V_per_m2": 2.79, "asymmetry": 0.36}, "C6": {"Vzz_1e21_V_per_m2": 2.86, "asymmetry": 0.46}, "H1": {"Vzz_1e21_V_per_m2": 2.78, "asymmetry": 0.16, "isotope": "2H", "quadrupole_coupling_size_MHz": 0.192, "highest_NQR_line_MHz": 0.152}, "H2": {"Vzz_1e21_V_per_m2": 2.57, "asymmetry": 0.16, "isotope": "2H", "quadrupole_coupling_size_MHz": 0.178, "highest_NQR_line_MHz": 0.14}, "H3": {"Vzz_1e21_V_per_m2": 3.8, "asymmetry": 0.1, "isotope": "2H", "quadrupole_coupling_size_MHz": 0.262, "highest_NQR_line_MHz": 0.203}, "H4": {"Vzz_1e21_V_per_m2": 3.35, "asymmetry": 0.13, "isotope": "2H", "quadrupole_coupling_size_MHz": 0.231, "highest_NQR_line_MHz": 0.181}, "H5": {"Vzz_1e21_V_per_m2": 3.38, "asymmetry": 0.11, "isotope": "2H", "quadrupole_coupling_size_MHz": 0.233, "highest_NQR_line_MHz": 0.181}, "H6": {"Vzz_1e21_V_per_m2": 3.47, "asymmetry": 0.11, "isotope": "2H", "quadrupole_coupling_size_MHz": 0.24, "highest_NQR_line_MHz": 0.186}, "H7": {"Vzz_1e21_V_per_m2": 3.22, "asymmetry": 0.12, "isotope": "2H", "quadrupole_coupling_size_MHz": 0.222, "highest_NQR_line_MHz": 0.173}, "H8": {"Vzz_1e21_V_per_m2": 4.25, "asymmetry": 0.09, "isotope": "2H", "quadrupole_coupling_size_MHz": 0.294, "highest_NQR_line_MHz": 0.227}, "O1": {"Vzz_1e21_V_per_m2": -12.6, "asymmetry": 0.89, "isotope": "17O", "quadrupole_coupling_size_MHz": 7.78, "highest_NQR_line_MHz": 2.1}, "O2": {"Vzz_1e21_V_per_m2": 15.9, "asymmetry": 0.79, "isotope": "17O", "quadrupole_coupling_size_MHz": 9.81, "highest_NQR_line_MHz": 2.69}, "O3": {"Vzz_1e21_V_per_m2": 15.0, "asymmetry": 0.59, "isotope": "17O", "quadrupole_coupling_size_MHz": 9.3, "highest_NQR_line_MHz": 2.63}, "O4": {"Vzz_1e21_V_per_m2": -12.8, "asymmetry": 0.83, "isotope": "17O", "quadrupole_coupling_size_MHz": 7.91, "highest_NQR_line_MHz": 2.15}, "O5": {"Vzz_1e21_V_per_m2": -13.1, "asymmetry": 0.91, "isotope": "17O", "quadrupole_coupling_size_MHz": 8.12, "highest_NQR_line_MHz": 2.18}, "Cl1": {"Vzz_1e21_V_per_m2": 36.1, "asymmetry": 0.13, "Vzz_axis": "along b (towards a neighbouring C)", "isotope": "35Cl", "quadrupole_coupling_size_MHz": 71.4, "highest_NQR_line_MHz": 35.8}, "Cl2": {"Vzz_1e21_V_per_m2": 36.5, "asymmetry": 0.09, "Vzz_axis": "along b (towards a neighbouring C)", "isotope": "35Cl", "quadrupole_coupling_size_MHz": 72.2, "highest_NQR_line_MHz": 36.1}, "Cl3": {"Vzz_1e21_V_per_m2": 37.8, "asymmetry": 0.16, "Vzz_axis": "towards a neighbouring C", "isotope": "35Cl", "quadrupole_coupling_size_MHz": 74.7, "highest_NQR_line_MHz": 37.5}, "Cl4": {"Vzz_1e21_V_per_m2": 37.3, "asymmetry": 0.14, "Vzz_axis": "towards a neighbouring C", "isotope": "35Cl", "quadrupole_coupling_size_MHz": 73.7, "highest_NQR_line_MHz": 37.0}}}, "ground_state": {"method": "r²SCAN+rVV10", "program": "dft", "energy_above_hull_meV_per_atom": 156, "magnetic_order": "none"}, "notes_on_the_results": {"notes": ["By Löwdin's projections, Cl2's p orbital along the axis of Vzz holds 1.26 electrons, and the two across it 1.93 each on average; Cl3's p orbital along the axis of Vzz holds 1.24 electrons, and the two across it 1.93 each on average; Cl4's p orbital along the axis of Vzz holds 1.25 electrons, and the two across it 1.93 each on average. These counts move charge from anions to cations, so they compare only between sites with like neighbours, and to about 0.03 electron. In our tests such counts followed large changes of a gradient, but not always those of about 10%.", "Where the asymmetry is near 1, Vzz's sign and axis say little."]}, "run_times": {"this_property": ["r²SCAN+rVV10 single point with electric field gradients (46 atoms, 80 k-points): 18 s on 16 vCPUs (AMD EPYC).", "r²SCAN+rVV10 single point (46 atoms, 80 k-points): 35 s on 16 vCPUs (AMD EPYC).", "Together these used 14 vCPU-minutes."]}}